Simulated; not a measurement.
{"formula": "Ge3Ir2Se3", "space_group": "R-3", "property": "relaxed structure and formation energy", "method": {"name": "r²SCAN", "program": "dft", "known_error": "On compounds other than oxides and halides in our tests, it missed measured formation enthalpies by 0.06 eV per atom and volumes by 1.6% on average. Its competing phases and elements may have used any of our builds. Put on one zero, their energies agreed within 0.13 meV per atom in nine of ten, but about one magnetic run in fifty ended in another state."}, "notes": ["A learned potential took the relaxation's first steps, and DFT finished it. No distortion of lower symmetry was looked for, except any that an order of spins or orbitals brings, so the crystal may be unstable against one.", "The values with spin–orbit coupling rest on a further run, with no atom moved. All the others leave it out.", "The hull is built from a list of measured and predicted phases of these elements, in the same method. Most of those were relaxed by a learned potential and then loosely by DFT, which in a few left the potential's cell as it was.", "In our tests the cohesive energies of 22 transition metals missed by 0.4 eV per atom on average, and a compound carries its elements' errors in proportion.", "A label such as Ge1 counts that element's sites, in the structure's order.", "The formation energy is relative to diamond Ge, fcc Ir and trigonal Se."], "structure": {"cell": {"a": 12.154, "c": 14.968}, "sites": [["Ge", "18f", 0.01, 0.1718, 0.3402], ["Ge", "18f", 0.0614, 0.6048, 0.6069], ["Ir", "6c", 0, 0, 0.2532], ["Ir", "18f", 0.001, 0.4974, 0.749], ["Se", "18f", 0.0241, 0.187, 0.8344], ["Se", "18f", 0.051, 0.5965, 0.0967]], "relaxed_in": "r²SCAN", "before_relaxation": {"source": "a calculated one from the Materials Project", "space_group": "R-3", "cell": {"a": 12.16, "c": 14.972}, "sites": [["Ge", "18f", 0.0101, 0.1719, 0.3403], ["Ge", "18f", 0.0614, 0.6047, 0.6068], ["Ir", "6c", 0, 0, 0.2532], ["Ir", "18f", 0.0012, 0.4976, 0.7491], ["Se", "18f", 0.0244, 0.1871, 0.8343], ["Se", "18f", 0.0507, 0.5963, 0.0965]]}}, "values": {"formation_energy_eV_per_atom": -0.522, "energy_above_hull_meV_per_atom": 0, "cohesive_energy_eV_per_atom": 4.71, "band_gap_eV": 0.99, "gap_is_direct": true, "least_direct_gap_eV": 0.99, "density_g_per_cm3": 8.73, "volume_Å3_per_atom": 19.95, "magnetic_order": "none", "formation_energy_with_spin_orbit_eV_per_atom": -0.512, "band_gap_with_spin_orbit_eV": 0.99, "least_direct_gap_with_spin_orbit_eV": 0.99, "dimensions_of_bonding": 3, "is_polar": false, "nearest_neighbours_Å": {"Ge–Ir": 2.39, "Ir–Se": 2.51}, "neighbours": {"Ge1": "2 Ir at 2.39 and 2.41 Å and 2 Se at 2.52 and 2.72 Å [1 more Se at 3.27 Å]", "Ge2": "2 Ir at 2.39 and 2.41 Å and 2 Se at 2.52 and 2.72 Å [1 more Se at 3.27 Å]", "Ir1": "3 Ge at 2.41 Å and 3 Se at 2.51 Å", "Ir2": "3 Ge (2 at 2.39 and 1 at 2.41 Å) and 3 Se (1 at 2.51, 1 at 2.54 and 1 at 2.55 Å)", "Se1": "2 Ir at 2.51 and 2.55 Å and 2 Ge at 2.52 and 2.72 Å", "Se2": "2 Ir at 2.51 and 2.54 Å and 2 Ge at 2.52 and 2.72 Å"}, "shortest_distances_of_other_pairs_Å": {"Ge–Ge": 3.32}, "lowest_mixture_of_other_formulas": [{"formula": "GeIrSe", "space_group": "P2_1/c", "share_of_atoms": 0.75, "formation_energy_eV_per_atom": -0.505, "structure_is_by_analogy": true}, {"formula": "GeSe2", "space_group": "P2_1/c", "share_of_atoms": 0.188, "formation_energy_eV_per_atom": -0.317, "structure_is_from": "the Materials Project"}, {"formula": "Ge", "share_of_atoms": 0.062}], "energy_above_that_mixture_meV_per_atom": -84}, "measured": ["Measured on IrGe1.5Se1.5 (alloy, skutterudite-type, ordered anions, R-3): density 8.89 g/cm³ (298 K, X-ray density).", "Measured on IrGe1.5Se1.5 (alloy, skutterudite-type): density 8.89 g/cm³ (298 K, X-ray diffraction)."], "notes_on_the_results": {"notes": ["Through its 3 Se, each Ir shares corners with 3 Ir (Ir–Se–Ir 118°). That count leaves out Ge.", "Learned potentials relaxed some other structures of this formula and put them higher, and DFT didn't calculate them. The nearest is in space group Pm-3, and is estimated to lie about 380 meV per atom higher.", "The relaxed crystal is itself among the listed phases, one from the Materials Project, and the Materials Project or the COD lists a sample in its space group.", "No moments survive from a start with parallel spins.", "The band gap is direct, at Γ.", "At its size, the gap in r²SCAN is typically 20 to 40% too narrow, by our tests, and can be under half the real one."]}, "run_times": {"relaxation_and_ground_state": ["The learned potential PET-MAD, first guess at the structure, which DFT may not use (32 atoms): 10 s on 4 vCPUs (Intel Xeon).", "r²SCAN single point, 2 runs (32 atoms): 11 s (3×3×3 k-mesh, spin-polarised) and 30 s (128 k-points) on 16 vCPUs.", "r²SCAN single point (32 atoms, 54 k-points): 3 s on one H100 GPU.", "r²SCAN single point (32 atoms, 3×3×3 k-mesh): 21 s on 4 vCPUs (AMD EPYC).", "r²SCAN relaxation (32 atoms, 32 k-points, 5 steps): 15 s on 16 vCPUs (AMD EPYC).", "r²SCAN single point with band energies (32 atoms, 54 k-points, bands at 55 k-points): 29 s on 16 vCPUs (AMD EPYC).", "r²SCAN single point with band energies (32 atoms, 54 k-points, bands at 3 k-points): 36 s on 4 vCPUs (Intel Xeon 6975P-C).", "r²SCAN+SOC single point with band energies (32 atoms, 3×3×3 k-mesh, bands at 8 k-points): 31 s on 16 vCPUs (AMD EPYC).", "Together these used 35 vCPU-minutes and 3 s of an H100."]}}